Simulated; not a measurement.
{"formula": "KPdF3", "space_group": "Pm-3m", "property": "effective masses", "method": {"name": "r²SCAN without spin–orbit coupling or phonons, as the bare bands' conductivity masses, averaged over each edge's carriers at 300 K", "program": "The DFT code and BoltzTraP2 26.3.1", "known_error": "We have no test on magnets, whose masses depend strongly on the functional."}, "notes": ["The distance to the next band is the least at one k-point, among the states within 0.1 eV of the edge.", "The moments are held in their order, which a real crystal may have lost at 300 K. Another order, even of nearly the same energy, can halve or double a heavy mass.", "The remaining notes are on the crystal's structure and ground state.", "A real form can lie above another if it is made at high pressure or temperature. DFT can also misrank two forms, as r²SCAN puts rutile above anatase, and hcp Co above bcc.", "r²SCAN can choose the wrong magnetic order, or give one to a crystal that really has none."], "caution": "Some of these results are doubtful; see the notes after them.", "structure": {"cell": {"a": 4.265}, "sites": [["K", "1a", 0, 0, 0], ["Pd", "1b", 0.5, 0.5, 0.5], ["F", "3c", 0, 0.5, 0.5]], "relaxed_in": "r²SCAN", "starting_structure": "a calculated one from the Materials Project"}, "values": {"electron_mass_mₑ": 1.6, "electron_density_of_states_mass_mₑ": 3.8, "effective_density_of_conduction_states_at_300_K_per_cm3": 1.9e+20, "distance_to_the_next_conduction_band_of_its_spin_eV": 0.78, "hole_mass_mₑ": 0.92, "hole_density_of_states_mass_mₑ": 9.5, "effective_density_of_valence_states_at_300_K_per_cm3": 7.3e+20, "distance_to_the_next_valence_band_of_its_spin_eV": 0.0}, "ground_state": {"method": "r²SCAN", "program": "dft", "energy_above_hull_meV_per_atom": 7, "magnetic_order": "antiferromagnetic"}, "notes_on_the_results": {"notes": ["Two bands of one spin meet at the valence top.", "The gap of these bands, 1.84 eV, is well under HSE06's, 3.60, so their edges may be other states than the real ones, or have other shapes.", "The magnetic cell is twice as large as the crystal's primitive cell. That folds the bands, so the next band can be the same one, brought from another wavevector.", "The remaining notes are on the crystal's structure and ground state.", "The crystal lies 7 meV per atom above another structure of this formula, one from our own calculations in space group Pnma.", "Without a U, the gap in r²SCAN of a compound with moments on an open d shell can be several times too narrow."]}, "run_times": {"this_property": ["r²SCAN single point with band energies, 2 runs (10 atoms, 6×6×6 k-mesh, spin-polarised): 10 s (bands at 1 k-point) and 11 s (bands at 20 k-points) on 4 vCPUs (AMD EPYC).", "r²SCAN single point with band energies, 5 runs (10 atoms, 6×6×6 k-mesh, spin-polarised): from 10 s (bands at 120 k-points) to 19 s (bands at 320 k-points) on 16 vCPUs (AMD EPYC), summing to 65 s.", "BoltzTraP2, band interpolation and Boltzmann transport (10 atoms, 14 bands, 509 irreducible k-points): 24 s on 4 vCPUs (Intel Xeon).", "Together these used 20 vCPU-minutes."]}}